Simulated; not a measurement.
{"formula": "K2Co(CO3)2·4H2O", "space_group": "P2_1/c", "property": "lattice thermal conductivity", "of": {"temperature_K": 300}, "method": {"name": "the phonons' Boltzmann equation with three-phonon, four-phonon and isotope scattering but none by spins, and wave-like tunnelling between branches, on forces from r²SCAN+U+rVV10", "program": "The DFT code, and phono3py 4.13, with our own scripts for the force constants, the four-phonon rates and the isotopes' scattering", "known_error": "In our test of r²SCAN near 300 K on 7 crystals with such strongly damped phonons, it was typically a factor of 1.4 from the measured value, and mostly too low. None of those was a metal or a magnet, or held hydrogen. Our first tests had four-phonon rates from the quartic constants alone. With this record's method, on r²SCAN's or r²SCAN+rVV10's forces from the DFT code, 68 crystals' conductivities near 300 K lay a median of 12% above their measured values, and missed them by a factor of 1.3 on average. Most of those have no molecular ion."}, "notes": ["The conductivity is a mean over directions, for the perfect lattice as it is at 0 K, whether or not that survives to this temperature.", "The force constants were fitted to the forces in 70 randomly displaced supercells, with Born charges found by perturbation theory with PBEsol+U, on the crystal as relaxed in that, with a U of 3.32 eV on Co.", "The forces are those of the ferromagnetic state that was calculated, at 0 K. Heat that the spins carry is left out, and so is their scattering of phonons. That scattering would lower the lattice's part, above all where the spins are disordered. In our test at 300 K, MnF₂, MnO and MnTe, and NiO and Fe₂O₃ with a U, came out at 0.7 to 1.4 times their measured conductivities, but Cr₂O₃ at 3.4 times.", "The strongest bonds set the cubic forces' share, which says little of a loosely held atom.", "The carriers' medians are weighted by the heat that each mode carries, and that of the free path needn't be the product of the other two. These medians follow whichever modes still carry the heat, so more scattering can raise them.", "Branches are counted from the lowest at each wavevector.", "The phonons' mesh has 105 wavevectors, and a listed mode's share of the heat is that of all its equivalent wavevectors together. The modes nearest Γ also stand for the longer waves that the mesh misses, so their shares, and those of the lowest frequencies, depend on the mesh.", "Tunnelling between branches is in the conductivity, and is left out of the shares of the heat and of the medians.", "Hydrogen's zero-point motion is large, and its effect on the force constants is left out. In our test, r²SCAN gave LiH 1.5 times its measured conductivity, and NaH 3 times a pressed pellet's.", "An element's sites are numbered in the order in which the structure lists them.", "The heat capacity and the diffusivity too are the vibrations' alone.", "Wavevectors q are in the reciprocal axes of the conventional cell.", "The remaining notes are on the crystal's structure and ground state.", "In our tests on oxides, the gap in r²SCAN with a U missed measured ones by 0.5 eV on average, and was about as often too wide as too narrow.", "r²SCAN+U+rVV10 can choose the wrong magnetic order, or give one to a crystal that really has none."], "caution": "Some of these results are doubtful; see the notes after them.", "structure": {"cell": {"a": 6.674, "b": 6.151, "c": 12.075, "beta": 112.79}, "sites": [["K", "4e", 0.228, 0.1384, 0.3159], ["Co", "2a", 0, 0, 0], ["H", "4e", 0.1968, 0.6582, 0.3625], ["H", "4e", 0.2104, 0.6956, 0.9773], ["H", "4e", 0.3112, 0.1829, 0.574], ["H", "4e", 0.4315, 0.094, 0.1087], ["C", "4e", 0.2593, 0.6436, 0.1759], ["O", "4e", 0.1084, 0.727, 0.4033], ["O", "4e", 0.1235, 0.6975, 0.6508], ["O", "4e", 0.3009, 0.1619, 0.0487], ["O", "4e", 0.3169, 0.5484, 0.2782], ["O", "4e", 0.337, 0.5781, 0.0988]], "relaxed_in": "r²SCAN+U+rVV10 (U = 2.3 eV on Co)", "starting_structure": "a measured one from the Crystallography Open Database"}, "values": {"conductivity_W_per_m_K": 1.3, "conductivity_by_axis_W_per_m_K": {"a": 1.1, "b": 1.3, "c": 1.3}, "principal_conductivities_W_per_m_K": [1.1, 1.3, 1.5], "isotopically_pure_conductivity_W_per_m_K": 1.3, "conductivity_in_100_nm_grains_W_per_m_K": 1.2, "conductivity_by_axis_within_one_100_nm_grain_W_per_m_K": {"a": 1.0, "b": 1.2, "c": 1.2}, "frequency_below_which_heat_is_carried_in_100_nm_grains_cm-1": {"50%": 47, "90%": 153}, "percent_of_heat_by_the_lowest_three_branches_in_100_nm_grains": 62, "lattice_thermal_diffusivity_mm2_per_s": 0.59, "isochoric_heat_capacity_MJ_per_m3_K": 2.18, "heat_carriers": {"median_free_path_nm": 8.6, "median_speed_km_per_s": 2.0, "median_lifetime_ps": 4.2, "percent_of_heat_capacity_that_carries_half_the_heat": 0.79}, "frequency_below_which_heat_is_carried_cm-1": {"50%": 42, "90%": 143}, "percent_of_heat_by_frequency_cm-1": {"0 to 25": 19, "25 to 50": 41, "50 to 75": 15, "75 to 100": 7, "100 to 125": 5, "125 to 150": 4, "150 to 175": 3, "175 to 200": 1, "200 to 225": 1, "over 225": 4}, "percent_of_heat_by_branch": {"1": 23, "2": 27, "3": 16, "4": 6, "5": 4, "6": 2, "7 to 138": 23}, "modes_that_carry_the_most_heat": [{"branch": 3, "at": "q = (0, 1/7, 0)", "equivalent_wavevectors": 2, "frequency_cm-1": 37, "speed_km_per_s": 4.4, "lifetime_ps": 7.2, "percent_of_heat": 4.7}, {"branch": 1, "at": "q = (0, 0, 1/3)", "equivalent_wavevectors": 2, "frequency_cm-1": 25, "speed_km_per_s": 2.8, "lifetime_ps": 11, "percent_of_heat": 4.0}, {"branch": 2, "at": "q = (1/5, 0, −1/3)", "equivalent_wavevectors": 2, "frequency_cm-1": 25, "speed_km_per_s": 2.9, "lifetime_ps": 8.9, "percent_of_heat": 3.8}, {"branch": 1, "at": "q = (0, 1/7, 0)", "equivalent_wavevectors": 2, "frequency_cm-1": 16, "speed_km_per_s": 2.0, "lifetime_ps": 26, "percent_of_heat": 3.5}, {"branch": 3, "at": "q = (1/5, 0, 0)", "equivalent_wavevectors": 2, "frequency_cm-1": 48, "speed_km_per_s": 4.0, "lifetime_ps": 4.6, "percent_of_heat": 3.4}, {"branch": 2, "at": "q = (1/5, 0, 0)", "equivalent_wavevectors": 2, "frequency_cm-1": 22, "speed_km_per_s": 1.9, "lifetime_ps": 19, "percent_of_heat": 3.3}, {"branch": 2, "at": "q = (1/5, 1/7, −1/3)", "equivalent_wavevectors": 4, "frequency_cm-1": 35, "speed_km_per_s": 2.3, "lifetime_ps": 6.4, "percent_of_heat": 2.7}, {"branch": 2, "at": "q = (0, 1/7, 0)", "equivalent_wavevectors": 2, "frequency_cm-1": 19, "speed_km_per_s": 2.3, "lifetime_ps": 15, "percent_of_heat": 2.7}], "heat_capacity_weighted_anharmonic_linewidth_percent_of_frequency": 4.7, "cubic_forces_at_classical_thermal_displacements_percent_of_harmonic": 17, "four_phonon_percent_of_heat_carrying_phonons_scattering": 12, "tunnelling_percent_of_conductivity": 43}, "ground_state": {"method": "r²SCAN+U+rVV10", "program": "dft", "energy_above_hull_meV_per_atom": 0, "magnetic_order": "ferromagnetic", "kind_of_order_is_decided_in_this_method": false}, "notes_on_the_results": {"notes": ["Those differ slightly, which adds to the error of any difference between the runs, and can by itself fail a check.", "The isotopes' scattering is by Tamura's formula, with each atom's density of modes from our own sum over 7,246 wavevectors, in place of phono3py's widths.", "The four-phonon rates are our own sum of the golden rule. Beside the quartic constants, their amplitude has the cubic ones in second order, which cancel much of the quartic term where stiff bonds swing.", "Resonances, which the three-phonon rates already count, are subtracted from the four-phonon ones, and a rate that then falls below zero is set to zero.", "The direction of the lowest principal value lies 17° from a.", "The conductivity along c may not be converged, since the mesh of phonons has no more wavevectors along c than the coarser one that checks it.", "The conductivity would be 8% higher without four-phonon scattering, and unchanged in the relaxation-time approximation.", "Our own correction for the longest sound waves, which phono3py's mesh samples poorly, gives 11% of the conductivity.", "The grains' walls are taken to scatter every phonon. The conductivity in grains includes 0.55 W/(m K) of tunnelling, which was calculated again with the walls' scattering added to the modes' widths. The values by axis within one grain include tunnelling.", "Tunnelling isn't calculated again for the mean values without four-phonon scattering and with one isotope of each element, but is held at 0.55 W/(m K).", "By the fitted force constants, the lowest optical mode at Γ is 56 cm⁻¹, with 41% of its kinetic energy on O (16% on O3), 30% on K and 26% on Co; and the lowest mode of the waves that double the cell, at q = (1/2, 0, 0), is 26 cm⁻¹, moving the atoms mostly along c, with 49% of its kinetic energy on O (11% on O4 and 11% on O5), 24% on K and 18% on Co. Under 40 cm⁻¹ the fit can be off by tens of cm⁻¹, and can hide a weak instability. A mode can be low because its atoms are heavy, so these shares needn't show which atom is held most loosely.", "At 300 K its phonons are strongly damped. Heat then also shifts their frequencies, which is left out, and can change the value by a third or more.", "In its harmonic spectrum, by frozen waves, a mode at Γ or on the zone's boundary is too soft, beside the calculation's noise, to be sure of its frequency or that it's real.", "The remaining notes are on the crystal's structure and ground state.", "The magnetic order is undecided, since the lowest states are too close to rank with confidence."]}, "run_times": {"this_property": ["Drawing of randomly displaced supercells: 7 s on 4 vCPUs (AMD EPYC).", "r²SCAN+U+rVV10 single point, 73 runs (spin-polarised): from 20 s (138 atoms, 2 k-points) to 13 min (230 atoms, 1 k-point) on 16 vCPUs, summing to 2.3 h.", "r²SCAN+U+rVV10 single point (230 atoms, 1 k-point, spin-polarised): 22 min on 16 vCPUs (Intel Xeon).", "PBEsol+U single point, 3 runs (46 atoms, spin-polarised): from 9 s (24 k-points) to 66 s (90 k-points) on 16 vCPUs, summing to 84 s.", "PBEsol+U search for the lowest filling of the orbitals (46 atoms, 9 k-points, spin-polarised, light settings): 4.0 min on 4 vCPUs (Intel Xeon).", "PBEsol+U relaxation (46 atoms, 24 k-points, spin-polarised, 9 steps): 45 s on 16 vCPUs (Intel Xeon).", "PBEsol+U single point with band energies, 2 runs (46 atoms, 90 k-points, spin-polarised): 38 s (bands at 30 k-points) and 66 s (bands at 77 k-points) on 16 vCPUs (Intel Xeon).", "PBEsol+U DFPT permittivity and Born charges with their ground state (46 atoms, 24 k-points, further k-points of its own for the field's response, spin-polarised): 4.1 min on 16 vCPUs (AMD EPYC).", "phono3py and our own script, phonon Boltzmann transport with three-phonon scattering and randomly sampled four-phonon processes, after a fit of force constants to given forces (46 atoms, 105 three-phonon q-points): 57 min on 16 vCPUs (AMD EPYC).", "Together these used 60 vCPU-hours."]}}